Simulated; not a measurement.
{"formula": "SrGa2P2", "space_group": "R-3m", "property": "Seebeck coefficient against doping and temperature", "of": {"carriers": "electrons"}, "method": {"name": "Boltzmann equation at a constant relaxation time, on r²SCAN's bands with spin–orbit coupling", "program": "The DFT code and BoltzTraP2 26.3.1", "known_error": "In our tests on 18 doped crystals with gaps under 1 eV in r²SCAN, it missed 76 measured coefficients by 24 μV/K in the median, and nine in ten by under 100. Our checks add no k-points between the lines that a note describes, so a value can occasionally be off by several times what they show, above all where many bands cross near an edge, as in a supercell."}, "notes": ["Each mass is that of one parabolic band with as many electrons and the same conductivity or Seebeck coefficient. Those are of the electrons alone, and count the undoped crystal's own among them.", "The values without an axis are for grains of all orientations side by side.", "While one sign of carrier conducts, the coefficient depends on how the relaxation time changes with energy, and not on its length. The second set of values has scattering in proportion to the density of states, which in doped crystals missed measurements by more, nearly always falling short, and sometimes had the wrong sign.", "The highest power factor is sought among the dopings of 10¹⁷ to 10²¹ per cm³ that give the coefficient the carriers' own sign, and leave the Fermi level within 0.5 eV of the gap.", "Doping only moves the Fermi level in the static crystal's bands, which is crude at 10²¹ per cm³. Phonon drag and polarons are left out, and whether the crystal can be so doped or so heated isn't calculated."], "caution": "Some of these results are doubtful; see the notes after them.", "structure": {"cell": {"a": 3.919, "c": 25.236}, "sites": [["Sr", "3a", 0, 0, 0], ["Ga", "6c", 0, 0, 0.4518], ["P", "6c", 0, 0, 0.2523]], "relaxed_in": "r²SCAN", "starting_structure": "a calculated one, made by putting other elements into a structure from the Materials Project or the Crystallography Open Database and relaxing it with the learned potential PET-OMat"}, "values": {"net_doping_per_cm3": [1e+18, 1e+19, 1e+20, 1e+21], "seebeck_coefficient_microvolt_per_K": {"300 K": [-525, -331, -150, -40], "600 K": [-81, -378, -230, -79], "900 K": [-19, -172, -272, -112]}, "seebeck_coefficient_with_scattering_by_density_of_states_microvolt_per_K": {"300 K": [-441, -285, -111, -25], "600 K": [261, -28, -174, -48], "900 K": [181, 177, -133, -72]}, "seebeck_coefficient_by_axis_microvolt_per_K": {"a": {"300 K": [-527, -332, -151, -41], "600 K": [-306, -406, -232, -79], "900 K": [-210, -317, -278, -111]}, "c": {"300 K": [-499, -324, -140, -22], "600 K": [281, -135, -204, -75], "900 K": [230, 200, -191, -126]}}, "conductivity_over_relaxation_time_1e18_per_ohm_m_s": {"300 K": [0.079, 0.79, 7.8, 65], "600 K": [0.33, 0.81, 7.4, 64], "900 K": [1.5, 1.6, 7.1, 62]}, "conductivity_over_relaxation_time_by_axis_1e18_per_ohm_m_s": {"a": {"300 K": [0.11, 1.1, 11, 93], "600 K": [0.31, 1.1, 10, 91], "900 K": [1.3, 1.7, 9.8, 87]}, "c": {"300 K": [0.021, 0.2, 1.9, 9.6], "600 K": [0.38, 0.25, 1.6, 10], "900 K": [1.9, 1.3, 1.6, 11]}}, "undoped_seebeck_coefficient_microvolt_per_K": {"300 K": 136, "600 K": 32, "900 K": -1}, "undoped_seebeck_coefficient_with_scattering_by_density_of_states_microvolt_per_K": {"300 K": 495, "600 K": 257, "900 K": 180}, "undoped_seebeck_coefficient_by_axis_microvolt_per_K": {"a": {"300 K": -229, "600 K": -203, "900 K": -192}, "c": {"300 K": 507, "600 K": 294, "900 K": 230}}, "undoped_conductivity_over_relaxation_time_1e18_per_ohm_m_s": {"300 K": 0.0075, "600 K": 0.34, "900 K": 1.5}, "undoped_conductivity_over_relaxation_time_by_axis_1e18_per_ohm_m_s": {"a": {"300 K": 0.0057, "600 K": 0.27, "900 K": 1.2}, "c": {"300 K": 0.011, "600 K": 0.49, "900 K": 2.0}}, "undoped_carriers_of_each_sign_per_cm3": {"300 K": 3e+16, "600 K": 1.6e+18, "900 K": 7.7e+18}, "fermi_level_above_the_conduction_band_bottom_eV": {"300 K": [-0.09, -0.03, 0.05, 0.25], "600 K": [-0.2, -0.12, 0.01, 0.24], "900 K": [-0.25, -0.21, -0.05, 0.22]}, "conductivity_mass_in_electron_masses": {"300 K": [0.36, 0.36, 0.36, 0.43], "600 K": [0.37, 0.38, 0.38, 0.44], "900 K": [0.4, 0.4, 0.41, 0.46]}, "seebeck_mass_in_electron_masses": {"300 K": [1.3, 1.3, 1.3, 1.4], "600 K": [1.3, 1.3, 1.3, 1.4], "900 K": [1.3, 1.3, 1.4, 1.4]}, "highest_power_factor_over_relaxation_time_1e10_W_per_m_K2_s": {"300 K": 18, "600 K": 47, "900 K": 81}, "doping_at_that_power_factor_per_cm3": {"300 K": 1e+20, "600 K": 3e+20, "900 K": 6e+20}, "seebeck_coefficient_at_that_power_factor_microvolt_per_K": {"300 K": -134, "600 K": -140, "900 K": -146}, "gap_of_these_bands_eV": 0.3}, "ground_state": {"method": "r²SCAN", "program": "dft", "energy_above_hull_meV_per_atom": 12, "magnetic_order": "none"}, "notes_on_the_results": {"notes": ["The undoped crystal's own electrons and holes change the coefficient by 10 μV/K or more up to 10¹⁹ per cm³ at 600 K and up to 10¹⁹ at 900 K, and the second set's often at heavier doping and lower temperature too. Those values hang on the gap, and on giving electrons and holes the same relaxation time. r²SCAN usually makes a gap too narrow. HSE06 gives these bands a gap of 0.56 eV.", "The bands have a gap of 0.30 eV, against a gap of 0.30 eV without spin–orbit coupling.", "Within 0.3 eV of their bottom, the conduction bands have minima at the zone-boundary point k = (0, 0.5, 1) (3 valleys). Here k is in the reciprocal axes of the conventional cell. Valleys with a barrier of under 15 meV between them count as one. Where two bands cross, the interpolation can make the crossing look like a valley.", "The sums count the calculated bands' states within 1.2 eV of the band edges, with BoltzTraP2's limit on the Fermi function's argument (fd._FD_XMAX) set to 60. For the second set, our script finds the mean squared velocity at each energy in bins of 0.005 meV, on up to eight randomly shifted k-meshes.", "BoltzTraP2 interpolated the bands from 786 k-points that symmetry leaves distinct, and misses further points near the edges by about 1 meV. The crystal's lattice planes lie up to 8.4 Å apart, so each k-point near a band edge was put on a line of 12 across the zone, at right angles to those planes. As a check, the sums were repeated with lines of half as many, and with a Fourier series that is smoother from one line to the next, and on a coarser mesh of the interpolated bands, each time with other random shifts. That changes the given tables of Seebeck coefficients and conductivities by 2% or less, with a coefficient's size taken as at least 86 μV/K and at most 500.", "The undoped values hang on the gap, and the coefficient above all on the assumption that electrons and holes have the same relaxation time. At 900 K the two sets disagree even in its sign, so the bands alone don't settle it. At 300 K they hold only for a perfect crystal, since a real one's defects can outnumber so few carriers.", "The remaining notes are on the crystal's structure and ground state.", "The crystal lies 12 meV per atom above another structure of this formula, one built by analogy with a form of SrGa₂As₂, in space group P2/m.", "In r²SCAN, a gap as narrow as this crystal's is often half the real one, or less."]}, "run_times": {"this_property": ["r²SCAN+SOC single point with band energies, 3 runs (5 atoms, 200 k-points): from 6 s (bands at 49 k-points) to 13 s (bands at 156 k-points) on 16 vCPUs (Intel Xeon), summing to 31 s.", "r²SCAN+SOC single point with band energies (5 atoms, 200 k-points, bands at 18 k-points): 9 s on 4 vCPUs (Intel Xeon).", "r²SCAN+SOC single point with band energies, 2 runs (5 atoms, 200 k-points, bands at 238 k-points): 82 to 88 s each on 4 vCPUs (Intel Xeon).", "BoltzTraP2, band interpolation and Boltzmann transport, 4 runs (5 atoms, 4 bands): from 15 s to 54 s (both of those: 786 irreducible k-points) on 4 vCPUs (AMD EPYC), summing to 2.5 min.", "BoltzTraP2, band interpolation and search for valleys (5 atoms, 4 bands, 316 irreducible k-points): 15 s on 4 vCPUs (Intel Xeon).", "Together these used 31 vCPU-minutes."]}}